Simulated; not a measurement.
{"formula": "In(TeO3)F", "space_group": "P2_1/c", "property": "Seebeck coefficient against doping and temperature", "of": {"carriers": "holes"}, "method": {"name": "Boltzmann equation at a constant relaxation time, on r²SCAN's bands with spin–orbit coupling and without rVV10", "program": "The DFT code and BoltzTraP2 26.3.1", "known_error": "In our only tests with gaps over 1 eV in r²SCAN, on three oxides and TiCoSb, whose gaps reach 2.2 eV, it fell short of all 14 measured coefficients, typically by a third. Our checks add no k-points between the lines that a note describes, so a value can occasionally be off by several times what they show, above all where many bands cross near an edge, as in a supercell."}, "notes": ["Each mass is that of one parabolic band with as many holes and the same conductivity or Seebeck coefficient.", "The values without an axis are for grains of all orientations side by side. In so low a symmetry the axes are the conductivity's principal ones, which are found anew at each doping and temperature.", "While one sign of carrier conducts, the coefficient depends on how the relaxation time changes with energy, and not on its length. The second set of values has scattering in proportion to the density of states, which in doped crystals missed measurements by more, nearly always falling short, and sometimes had the wrong sign.", "Doping only moves the Fermi level in the static crystal's bands, which is crude at 10²¹ per cm³. Phonon drag and polarons are left out, and whether the crystal can be so doped or so heated isn't calculated.", "The remaining notes are on the crystal's structure and ground state.", "The gap in r²SCAN+rVV10 is typically 20 to 30% too narrow, by our tests."], "caution": "Some of these results are doubtful; see the notes after them.", "values": {"net_doping_per_cm3": [1e+18, 1e+19, 1e+20, 1e+21], "seebeck_coefficient_microvolt_per_K": {"300 K": [680, 482, 286, 113], "600 K": [772, 574, 377, 189], "900 K": [823, 625, 427, 233]}, "seebeck_coefficient_with_scattering_by_density_of_states_microvolt_per_K": {"300 K": [632, 433, 236, 60], "600 K": [719, 521, 324, 138], "900 K": [797, 598, 401, 217]}, "seebeck_coefficient_by_axis_microvolt_per_K": {"best conducting": {"300 K": [644, 446, 248, 150], "600 K": [798, 600, 401, 204], "900 K": [826, 628, 429, 230]}, "second": {"300 K": [728, 529, 333, 64], "600 K": [738, 540, 343, 168], "900 K": [826, 628, 431, 249]}, "third": {"300 K": [707, 509, 312, 130], "600 K": [786, 588, 389, 190], "900 K": [813, 615, 416, 216]}}, "conductivity_over_relaxation_time_1e18_per_ohm_m_s": {"300 K": [0.0059, 0.059, 0.58, 4.6], "600 K": [0.004, 0.04, 0.4, 3.5], "900 K": [0.003, 0.03, 0.3, 2.8]}, "conductivity_over_relaxation_time_by_axis_1e18_per_ohm_m_s": {"best conducting": {"300 K": [0.0093, 0.092, 0.88, 5.3], "600 K": [0.0046, 0.046, 0.46, 4.5], "900 K": [0.0037, 0.037, 0.37, 3.5]}, "second": {"300 K": [0.005, 0.05, 0.5, 5.2], "600 K": [0.0046, 0.045, 0.44, 3.4], "900 K": [0.0032, 0.032, 0.31, 2.8]}, "third": {"300 K": [0.0036, 0.036, 0.36, 3.4], "600 K": [0.0029, 0.029, 0.29, 2.6], "900 K": [0.0022, 0.022, 0.22, 2.0]}}, "fermi_level_below_the_valence_band_top_eV": {"300 K": [-0.15, -0.09, -0.03, 0.06], "600 K": [-0.36, -0.24, -0.12, 0.02], "900 K": [-0.59, -0.41, -0.23, -0.04]}, "conductivity_mass_in_electron_masses": {"300 K": [4.7, 4.7, 4.9, 6.1], "600 K": [7.0, 7.0, 7.1, 8.0], "900 K": [9.2, 9.3, 9.3, 10]}, "seebeck_mass_in_electron_masses": {"300 K": [4.2, 4.2, 4.2, 4.2], "600 K": [4.3, 4.3, 4.3, 4.4], "900 K": [4.3, 4.3, 4.3, 4.2]}, "highest_power_factor_over_relaxation_time_1e10_W_per_m_K2_s": {"300 K": 6.6, "600 K": 13, "900 K": 15}, "doping_at_that_power_factor_per_cm3": {"300 K": 5e+20, "600 K": 1e+21, "900 K": 1e+21}, "seebeck_coefficient_at_that_power_factor_microvolt_per_K": {"300 K": 164, "600 K": 189, "900 K": 233}, "gap_of_these_bands_eV": 3.98}, "structure": {"cell": {"a": 8.135, "b": 5.359, "c": 7.87, "beta": 88.37}, "sites": [["In", "4e", 0.1379, 0.2276, 0.3238], ["Te", "4e", 0.2974, 0.706, 0.1359], ["O", "4e", 0.0988, 0.5994, 0.668], ["O", "4e", 0.161, 0.0766, 0.5695], ["O", "4e", 0.2707, 0.5656, 0.3576], ["F", "4e", 0.3777, 0.051, 0.2781]], "relaxed_in": "r²SCAN+rVV10", "starting_structure": "a measured one from the Crystallography Open Database"}, "ground_state": {"method": "r²SCAN+rVV10", "program": "dft", "energy_above_hull_meV_per_atom": 0, "magnetic_order": "none"}, "notes_on_the_results": {"notes": ["The bands have a gap of 3.98 eV, against a gap of 4.01 eV without spin–orbit coupling.", "Within 0.3 eV of their top, the valence bands have maxima at Γ (one valley), at the zone-boundary point k = (0, 0, 0.5) (one valley, 0.09 eV lower), at a point near k = (0.5, 0.18, 0) (2 valleys, 0.15 eV lower), at the zone-boundary point k = (0.5, 0.5, 0.5) (one valley, 0.18 eV lower) and further off at other points. Here k is in the reciprocal axes of the conventional cell. Valleys with a barrier of under 15 meV between them count as one. Where two bands cross, the interpolation can make the crossing look like a valley.", "The sums count the calculated bands' states within 1.2 eV of the band edges, with BoltzTraP2's limit on the Fermi function's argument (fd._FD_XMAX) set to 60. For the second set, our script finds the mean squared velocity at each energy in bins of 0.005 meV, on up to eight randomly shifted k-meshes.", "BoltzTraP2 interpolated the bands from 473 k-points that symmetry leaves distinct, and misses further points near the edges by about 1 meV. The crystal's lattice planes lie up to 8.1 Å apart, so each k-point near a band edge was put on a line of 12 across the zone, at right angles to those planes. As a check, the sums were repeated with lines of half as many, and with a Fourier series that is smoother from one line to the next, each time with other random shifts. That changes the given tables of Seebeck coefficients and conductivities by 1% or less, with a coefficient's size taken as at least 86 μV/K and at most 500.", "The highest power factor is sought among the dopings of 10¹⁷ to 10²¹ per cm³ that give the coefficient the carriers' own sign, and leave the Fermi level within 0.5 eV of the gap. At 600 and 900 K it is still rising at one of those limits."]}, "run_times": {"this_property": ["r²SCAN single point (24 atoms, 24 k-points): 13 s on 4 vCPUs (AMD EPYC).", "r²SCAN single point (24 atoms, 120 k-points): 9 s on 16 vCPUs (AMD EPYC).", "r²SCAN single point with band energies, 2 runs (24 atoms, 24 k-points): 7 s (bands at 32 k-points) and 13 s (bands at 89 k-points) on 16 vCPUs (AMD EPYC).", "r²SCAN+SOC single point with band energies, 3 runs (24 atoms, 24 k-points): from 28 s (bands at 39 k-points) to 60 s (bands at 98 k-points) on 16 vCPUs (AMD EPYC), summing to 2.4 min.", "r²SCAN+SOC single point with band energies, 2 runs (24 atoms, 24 k-points, bands at 140 k-points): 1.7 to 2.9 min each on 16 vCPUs (Intel Xeon).", "BoltzTraP2, band interpolation and Boltzmann transport, 3 runs (24 atoms, 14 bands): from 13 s (242 irreducible k-points) to 14 s (473 irreducible k-points) on 4 vCPUs (AMD EPYC), summing to 41 s.", "BoltzTraP2, band interpolation and search for valleys (24 atoms, 14 bands, 199 irreducible k-points): 2 s on 4 vCPUs (Intel Xeon).", "Together these used 2.1 vCPU-hours."]}}